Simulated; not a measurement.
{"formula": "AuTeCl7", "space_group": "P-1", "property": "effective masses", "method": {"name": "r²SCAN+rVV10 without spin–orbit coupling or phonons, as the bare bands' conductivity masses, averaged over each edge's carriers at 300 K", "program": "The DFT code and BoltzTraP2 26.3.1", "known_error": "We have no test on crystals of molecules, whose masses depend strongly on the functional, and whose real carriers often hop as small polarons."}, "notes": ["A carrier's mass is the harmonic mean over directions.", "The distance to the next band is the least at one k-point, among the states within 0.1 eV of the edge.", "Spin–orbit coupling on its heavy atoms can change the masses markedly.", "Values are capped at 50 mₑ. A heavier mass is only rough, and the interpolation's noise can make it far too light.", "Coordinates of k are in the reciprocal axes of the conventional cell."], "caution": "Some of these results are doubtful; see the notes after them.", "structure": {"cell": {"a": 7.486, "b": 7.194, "c": 9.544, "alpha": 76.7, "beta": 89.74, "gamma": 89.27}, "sites": [["Au", "2i", 0.0692, 0.265, 0.4681], ["Te", "2i", 0.3165, 0.7176, 0.2284], ["Cl", "2i", 0.0469, 0.155, 0.7138], ["Cl", "2i", 0.0905, 0.3806, 0.2233], ["Cl", "2i", 0.1921, 0.798, 0.9988], ["Cl", "2i", 0.2296, 0.7902, 0.5516], ["Cl", "2i", 0.3681, 0.3236, 0.4838], ["Cl", "2i", 0.424, 0.4098, 0.8514], ["Cl", "2i", 0.4314, 0.0216, 0.2085]], "relaxed_in": "r²SCAN+rVV10", "starting_structure": "a measured one from the Crystallography Open Database"}, "values": {"electron_mass_mₑ": 1.5, "electron_masses_by_direction_mₑ": {"along a": 0.59, "along [01−1]": 4.0, "at 17° from [011]": "over 50"}, "electron_density_of_states_mass_mₑ": 4.0, "effective_density_of_conduction_states_at_300_K_per_cm3": 2e+20, "conduction_bottom_at": "near k = (0, 0.27, 0.25)", "distance_to_the_next_conduction_band_eV": 0.07, "hole_mass_mₑ": 2.8, "hole_masses_by_direction_mₑ": {"at 21° from [110]": 1.3, "at 23° from b": 3.2, "normal to the ab plane": "over 50"}, "hole_density_of_states_mass_mₑ": 4.2, "effective_density_of_valence_states_at_300_K_per_cm3": 2.2e+20, "valence_top_at": "zone-boundary point k = (0.5, 0, 0.5)", "distance_to_the_next_valence_band_eV": 0.24}, "ground_state": {"method": "r²SCAN+rVV10", "program": "dft", "energy_above_hull_meV_per_atom": 0, "magnetic_order": "none"}, "notes_on_the_results": {"notes": ["Electrons, whose edge lies at a point near k = (0, 0.27, 0.25): 0.59 mₑ along a, 4.03 along [01−1] and 110 at 17° from [011], with a harmonic mean of 1.55. Their density-of-states mass, with all bands and valleys, is 4.00 mₑ. At the edge's own wavevector, the next band lies 0.20 eV higher. Among the states within 0.1 eV of the edge, that vertical distance falls to about 0.07 eV.", "Holes, whose edge lies at the zone-boundary point k = (0.5, 0, 0.5): 1.29 mₑ at 21° from [110], 3.19 at 23° from b and 4100 normal to the ab plane, with a harmonic mean of 2.76. Their density-of-states mass, with all bands and valleys, is 4.24 mₑ. At the edge's own wavevector, the next band lies 0.45 eV lower. Among the states within 0.1 eV of the edge, that vertical distance falls to about 0.24 eV.", "HSE06 puts the conduction bottom at Γ, so the electrons' masses may differ from these.", "The remaining notes are on the crystal's structure and ground state.", "The crystal's relaxation moved far from the starting structure.", "Its cell's b ends 7% shorter than in the measured structure from which it began. The calculation leaves out thermal and zero-point expansion.", "In our tests on crystals of molecules, so narrow a gap in r²SCAN+rVV10 was typically 25 to 40% narrower than HSE06's."]}, "run_times": {"this_property": ["r²SCAN+rVV10 single point with band energies, 6 runs (18 atoms, 24 k-points): from 7 s (bands at 1 k-point) to 34 s (bands at 320 k-points) on 16 vCPUs (AMD EPYC), summing to 2.2 min.", "BoltzTraP2, band interpolation and Boltzmann transport (18 atoms, 7 bands, 588 irreducible k-points): 5 s on 4 vCPUs (Intel Xeon).", "Together these used 35 vCPU-minutes."]}}